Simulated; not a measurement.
{"formula": "NiAuSn", "space_group": "F-43m", "property": "optical response and colour of a metal", "method": {"name": "r²SCAN", "program": "dft", "known_error": "In our tests on 21 metals, its reflectance near 633 nm missed the measured one by 4 percentage points in the median, but by 19 to 28 in copper, TiN and AuAl₂, and in an earlier test by 38 in VN."}, "notes": ["The spectrum is that of independent particles, without local fields or spin–orbit coupling. The free electrons' damping isn't calculated, but taken as 0.1 eV. The transitions between bands are smeared by 0.1 eV, and their lifetimes, which would smooth peaks and dips, are left out.", "A reflectance is a flat surface's at normal incidence, and the colour is that of its mirror reflection in daylight. They and ε are means over polarisations. The film is free-standing and has that mean ε, and the sunlight is AM1.5G. The sphere is far smaller than the wavelength, and a value for a range is a mean over photon energy. The dip is the lowest clear local minimum from 390 to 750 nm, and its place is only rough.", "r²SCAN puts the filled d bands of Au too high, so any transitions from them begin too low, in a true metal by some tenths of an eV.", "The lowest plasmon is taken as the first energy at which ε₁ rises through zero with an ε₂ under 2, or under 5 if that zero is sharp. The strongest peak of energy loss can lie far higher. Over 8 eV ε₁ often grazes zero, so the plasmon can be many eV wide, and another zero could have counted. Its energy hasn't been tested against measurement."], "values": {"unscreened_plasma_energy_of_free_electrons_eV": 7.66, "lowest_plasmon_eV": 10.49, "interband_onset_eV": null, "reflectance_percent": {"450 nm": 59, "550 nm": 57, "633 nm": 59, "650 nm": 61}, "permittivity_at_633_nm": {"ε1": -6.5, "ε2": 14}, "dip_in_reflectance": {"wavelength_nm": 580, "reflectance_percent": 56}, "interband_ε2": {"0.5 eV": 36, "0.75 eV": 25, "1 eV": 8.6, "1.25 eV": 7.0, "1.5 eV": 13, "2 eV": 13, "3 eV": 10, "5 eV": 5.8}, "plasmonic_quality_−ε1/ε2_at_633_nm": 0.47, "colour_CIELAB": {"L*": 80, "a*": 1, "b*": -2, "C*": 2}, "sunlight_absorbed_by_an_opaque_piece_percent": 29, "daylight_through_a_10_nm_film_percent": 27, "absorption_of_a_small_sphere_in_water_um2_per_um3": {"400 to 700 nm": 18, "700 to 1350 nm": 4.9}, "mean_interband_ε2_from_800_to_2500_nm": 17}, "structure": {"cell": {"a": 6.007}, "sites": [["Ni", "4a", 0, 0, 0], ["Au", "4c", 0.25, 0.25, 0.25], ["Sn", "4d", 0.75, 0.75, 0.75]], "relaxed_in": "r²SCAN", "starting_structure": "a calculated one from the Open Quantum Materials Database"}, "ground_state": {"method": "r²SCAN", "program": "dft", "energy_above_hull_meV_per_atom": 66, "magnetic_order": "none"}, "notes_on_the_results": {"notes": ["The mean ε₁ first rises through zero at 9.52 eV, but with an ε₂ of 2.4 that is too damped to count as a plasmon. With such a loss a zero counts only if its width is under a fifth of its energy, and this one's width is 6.48 eV. The lowest zero that is sharp, or has little loss, is the plasmon at 10.49 eV.", "Up to 8 eV, the mean ε₂ of the transitions between bands has a local peak of 15 at 2.3 eV. It is already over 1 at 0.3 eV, the lowest energy that is looked at, so no onset is given. A clear window, in which it stays under 1 just above the plasmon, is looked for only where the plasmon lies under 5 eV.", "The absorption of a small sphere of it in water has no strong, clear peak between 0.5 and 5 eV, but rises to 87 μm² per μm³ by 5 eV. The sphere's plasmon needs ε₁ near −3.5 and a small ε₂.", "The remaining notes are on the crystal's structure and ground state.", "Another structure of this formula, one from Alexandria in space group Pnma, lies 59 meV per atom below the crystal."]}, "run_times": {"this_property": ["r²SCAN single point with independent-particle optics (3 atoms, 10×10×10 k-mesh, 49 bands, k·p interpolation between the k-points): 45 s on 4 vCPUs (Intel Xeon)."]}}